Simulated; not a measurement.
{"formula": "ScNi4Sn", "space_group": "F-43m", "property": "phonon-limited electrical resistivity", "method": {"name": "Harmonic phonons and their coupling to the electrons by linear response in PBEsol, with spin–orbit coupling, and then the Boltzmann equation, whose result our own script scales to the converged plasma energy", "program": "dft", "known_error": "In our tests on 16 heavy metals it gave 0.6 to 1.3 times the measured resistivities, and typically 0.85 times."}, "notes": ["The mesh of phonons stands for a supercell 12 Å wide. The electrons' smearing of 0.4 eV, with which the phonons were calculated, can hide a weak charge-density wave. For the sums over the Fermi surface, the phonons and their coupling were interpolated onto a much denser mesh.", "In our tests on 19 superconductors, which were without spin–orbit coupling, λ in PBEsol missed the value inferred from experiment by a factor of 1.4 on average.", "It's in PBEsol since the DFT code's linear response in r²SCAN doesn't take spin–orbit coupling."], "caution": "Some of these results are doubtful; see the notes after them.", "structure": {"cell": {"a": 6.837}, "sites": [["Sc", "4a", 0, 0, 0], ["Ni", "16e", 0.6249, 0.6249, 0.6249], ["Sn", "4c", 0.25, 0.25, 0.25]], "relaxed_in": "r²SCAN", "starting_structure": "a measured one from the Crystallography Open Database"}, "values": {"resistivity_300K_microohm_cm": 60, "resistivity_rise_300K_percent_per_K": 0.36, "resistivity_77K_microohm_cm": 10, "resistivity_of_8nm_wire_along_best_of_three_axes_300K_microohm_cm": 74, "current_weighted_mean_free_path_300K_nm": 2.9, "drude_lifetime_300K_fs": 10, "electronic_thermal_conductivity_by_wiedemann_franz_300K_W_per_m_K": 12, "plasma_energy_eV": 2.8, "root_mean_square_fermi_speed_1e6_m_per_s": 0.25, "states_of_both_spins_at_fermi_level_per_eV_per_atom": 0.65, "electron_phonon_coupling_lambda": 0.39, "transport_electron_phonon_coupling": 0.39, "phonon_energy_below_which_half_of_the_transport_coupling_lies_meV": 12, "phonon_energy_below_which_half_of_the_resistivity_at_77K_lies_meV": 9.9}, "ground_state": {"method": "r²SCAN", "program": "dft", "energy_above_hull_meV_per_atom": 0, "magnetic_order": "none"}, "notes_on_the_results": {"notes": ["The values aren't for the structure given, but for the one to which it relaxes again in PBEsol without spin–orbit coupling, where its volume is 1.2% smaller.", "The density of states is averaged over much less than 0.1 eV, and a mean over that range differs from it.", "In μΩ cm, the resistivity is 1207 times the transport coupling, λ_tr, over the square of the plasma energy in eV, times 0.96 for how fully 300 K excites the phonons, and times 1.06 for the rest: the current favours the states that scatter least, and the bands change within kT of the Fermi level. The rise with temperature and the value at 77 K are by Ziman's formula, which at 77 K lay 10 to 80% above the full Boltzmann equation in our tests.", "The mean free path is so short that a real crystal's resistivity would begin to saturate, below the value given. The wire is a square one along an edge of the cubic cell, whose walls scatter every electron diffusely. Wires in other directions may differ: in our two tests on cubic metals, they gave up to 7% more in NiAl, and about twice as much in ReO₃.", "The mean free path isn't scaled to the converged plasma energy, and its convergence with the mesh for the Fermi surface wasn't checked. With an eighth of the points on the mesh for the Fermi surface, the resistivity comes out 3% higher, and the wire's differs by 6%. The full mesh's density of states is within 3% of the converged one. The phonons' own mesh wasn't refined. At q = (0.5, 0.5, 0.5) in the reciprocal axes of the cell that is given, where a distortion would double the primitive cell, the phonons are merely interpolated, so an instability there could be missed."]}, "run_times": {"this_property": ["PBEsol single point, 2 runs (6 atoms): 4 s (5×5×5 k-mesh) and 7 s (10×10×10 k-mesh) on 4 vCPUs (AMD EPYC).", "PBEsol relaxation (6 atoms, 8×8×8 k-mesh, 5 steps): 10 s on 4 vCPUs (AMD EPYC).", "PBEsol+SOC DFPT electron–phonon coupling with its ground state, Boltzmann resistivity and Eliashberg equations (6 atoms, 432 k-points, 16-point q-mesh, 8,192-point fine k- and q-mesh): 2.1 h on 60 vCPUs (Intel Xeon).", "Together these used 128 vCPU-hours."]}}